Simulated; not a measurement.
{"formula": "CaBe2(PO4)2", "space_group": "P2_1/c", "property": "elastic stiffness", "method": {"name": "r²SCAN, from the stresses under strains of about 1% with the atoms relaxed, at 0 K", "program": "dft", "known_error": "In our tests of r²SCAN on semiconductors and insulators without moments, the bulk modulus was typically 6% from the measured one (167 crystals), and the shear modulus 4%, mostly too high (57)."}, "notes": ["The constants are the independent ones, in Voigt's notation, with x along a and y in the plane of a and b.", "The first three moduli are a polycrystal's, as Hill's means of Reuss's and Voigt's bounds, and they give the sound speeds and the Debye temperature. The hydrostatic bulk modulus is a single crystal's, in the limit of zero pressure. The minimum conductivity is Cahill's estimate of what vibrations alone would carry in the same solid fully disordered, at high temperature, and isn't the crystal's.", "An elastically stable crystal can still have unstable vibrations.", "The remaining notes are on the crystal's structure and ground state.", "The gap in r²SCAN is typically 20 to 30% too narrow, by our tests."], "structure": {"cell": {"a": 7.798, "b": 8.796, "c": 8.296, "beta": 90.42}, "sites": [["Ca", "4e", 0.244, 0.086, 0.3856], ["Be", "4e", 0.0698, 0.0781, 0.7667], ["Be", "4e", 0.4292, 0.6946, 0.4447], ["P", "4e", 0.0609, 0.6974, 0.4412], ["P", "4e", 0.4395, 0.0822, 0.7619], ["O", "4e", 0.0031, 0.0887, 0.1926], ["O", "4e", 0.0569, 0.637, 0.8779], ["O", "4e", 0.0688, 0.1902, 0.92], ["O", "4e", 0.2392, 0.6541, 0.4987], ["O", "4e", 0.2589, 0.079, 0.6838], ["O", "4e", 0.4359, 0.193, 0.9039], ["O", "4e", 0.4364, 0.633, 0.8717], ["O", "4e", 0.4951, 0.0746, 0.188]], "relaxed_in": "r²SCAN", "starting_structure": "a measured one from the Crystallography Open Database"}, "values": {"bulk_modulus_GPa": 93.4, "shear_modulus_GPa": 55.0, "young_modulus_GPa": 138, "poisson_ratio": 0.25, "elastically_stable": true, "elastic_constants_GPa": {"C11": 179, "C12": 57.1, "C13": 63.5, "C22": 194, "C23": 62.6, "C33": 118, "C44": 72.5, "C55": 51.1, "C66": 59.1, "C15": -4.2, "C25": -5.9, "C35": 5.7, "C46": -6.4}, "density_g_per_cm3": 2.9, "hydrostatic_bulk_modulus_GPa": 91.5, "bulk_modulus_bounds_GPa": [91.5, 95.4], "shear_modulus_bounds_GPa": [52.9, 57.1], "universal_anisotropy_index": 0.44, "bulk_over_shear_modulus": 1.7, "young_moduli_along_x_y_z_GPa": [141, 156, 84.3], "linear_compressibilities_along_x_y_z_per_TPa": [2.78, 2.51, 5.64], "longitudinal_sound_speed_km_per_s": 7.59, "transverse_sound_speed_km_per_s": 4.36, "mean_sound_speed_km_per_s": 4.84, "debye_temperature_K": 649, "minimum_lattice_thermal_conductivity_W_per_m_K": 1.8}, "measured": ["Measured: density 2.877 g/cm³ (hurlbutite).", "Measured: density 2.877 g/cm³ (hurlbutite, single crystal, measured specific gravity).", "Measured: density 2.88 g/cm³ (hurlbutite, X-ray cell)."], "ground_state": {"method": "r²SCAN", "program": "dft", "energy_above_hull_meV_per_atom": 0, "magnetic_order": "none"}, "run_times": {"this_property": ["r²SCAN relaxation in a fixed cell for the elastic constants, 9 runs (52 atoms, 36 k-points): from 11 s (2 steps) to 76 s (6 steps) on 16 vCPUs, summing to 6.8 min."]}}